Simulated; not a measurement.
{"formula": "Rb2V3F8", "space_group": "C2/m", "property": "relaxed structure and formation energy", "method": {"name": "r²SCAN+U (U = 1 eV on V)", "program": "dft", "known_error": "On oxides and halides with a U in our tests, it missed measured formation enthalpies by 0.03 eV per atom and volumes by 1% on average. Its competing phases and elements may have used any of our builds. Put on one zero, their energies agreed within 0.13 meV per atom in nine of ten, but about one magnetic run in fifty ended in another state."}, "notes": ["A learned potential took the relaxation's first steps, and DFT finished it. No distortion of lower symmetry was looked for, except any that an order of spins or orbitals brings, so the crystal may be unstable against one.", "The hull is built from a list of measured and predicted phases of these elements, in the same method. Most of those were relaxed by a learned potential and then loosely by DFT, which in a few left the potential's cell as it was.", "The energies of the metals with a U, and of O₂, F₂ and Cl₂, each have a shift that is fitted to measured formation enthalpies.", "In our tests on fluorides of Cr and Co, the method favoured the metal's higher valence by about 0.2 eV per metal atom, which bears on the energy above the hull.", "A label such as V1 counts that element's sites, in the structure's order.", "The formation energy is relative to bcc Rb, V's fitted energy and F₂'s fitted energy.", "Our list of phases has no other structure of this formula, so none was compared.", "In our tests on five chlorides and bromides, the gap in r²SCAN with a U was up to 1.5 eV too narrow. We have tested no fluoride, whose gap may be several eV too narrow.", "r²SCAN+U can choose the wrong magnetic order, or give one to a crystal that really has none."], "caution": "Some of these results are doubtful; see the notes after them.", "values": {"formation_energy_eV_per_atom": -2.983, "energy_above_hull_meV_per_atom": 73, "band_gap_eV": 2.06, "gap_is_direct": true, "least_direct_gap_eV": 2.06, "density_g_per_cm3": 3.54, "volume_Å3_per_atom": 17.16, "magnetic_order": "ferrimagnetic", "kind_of_order_is_decided_in_this_method": false, "net_moment_μB_per_formula_unit": 3.0, "dimensions_of_bonding": 3, "is_polar": false, "nearest_neighbours_Å": {"V–F": 2.07, "Rb–F": 2.68}, "neighbours": {"Rb": "6 F at 2.68 to 2.89 Å [distorted RbF₆ trigonal prism]", "V1": "6 F (4 at 2.08 and 2 at 2.14 Å) [VF₆ octahedron, angles 81 to 99°]", "V2": "6 F (2 at 2.07, 2 at 2.08 and 2 at 2.16 Å) [VF₆ octahedron, angles 78 to 102°]", "F1": "3 V (1 at 2.14 and 2 at 2.16 Å) and 1 Rb at 2.83 Å", "F2": "2 V at 2.07 Å (102° apart) and 1 Rb at 2.68 Å", "F3": "2 V at 2.08 Å (101° apart) and 2 Rb at 2.69 and 2.89 Å"}, "shortest_distances_of_other_pairs_Å": {"V–V": 3.22, "Rb–V": 3.85, "Rb–Rb": 3.93}, "lowest_mixture_of_other_formulas": [{"formula": "RbVF3", "space_group": "Pm-3m", "share_of_atoms": 0.769, "formation_energy_eV_per_atom": -3.074, "structure_is_from": "the Materials Project"}, {"formula": "VF2", "space_group": "P4_2/mnm", "share_of_atoms": 0.231, "formation_energy_eV_per_atom": -2.998, "structure_is_from": "the Materials Project"}], "energy_above_that_mixture_meV_per_atom": 73}, "structure": {"cell": {"a": 13.043, "b": 6.553, "c": 5.505, "beta": 108.54}, "sites": [["Rb", "4i", 0.2753, 0, 0.83], ["V", "2a", 0, 0, 0], ["V", "4h", 0, 0.2542, 0.5], ["F", "4i", 0.0844, 0, 0.4028], ["F", "4i", 0.407, 0, 0.5416], ["F", "8j", 0.0908, 0.217, 0.8835]], "relaxed_in": "r²SCAN+U (U = 1 eV on V)", "before_relaxation": {"source": "a calculated one from the Alexandria database", "space_group": "C2/m", "cell": {"a": 13.122, "b": 6.697, "c": 5.691, "beta": 109.41}, "sites": [["Rb", "4i", 0.2783, 0, 0.8293], ["V", "2a", 0, 0, 0], ["V", "4h", 0, 0.2545, 0.5], ["F", "4i", 0.0845, 0, 0.4013], ["F", "4i", 0.4055, 0, 0.5395], ["F", "8j", 0.0904, 0.2157, 0.8832]]}}, "notes_on_the_results": {"notes": ["Through its 6 F, each V shares edges with 4 V. That count leaves out Rb.", "The relaxed crystal is itself among the listed phases, one from Alexandria.", "The magnetic order is undecided, since the lowest states are too close to rank with confidence.", "The gap depends on the order: in r²SCAN+U and on the same k-points, another state, with opposed spins and no net moment, has a gap that is 0.06 eV wider.", "Occupations of the d shells' natural orbitals, out of 1 for each spin, with U = 1 eV on V: V1, majority 1.00, 0.99 × 2, 0.12, 0.10 and minority 0.10, 0.09, 0.04, 0.03 × 2; V2, majority 1.00 × 2, 0.99, 0.11, 0.10 and minority 0.10, 0.09, 0.04, 0.03 × 2.", "The band gap is direct, at Γ. Both edges of the gap belong to the majority spin."]}, "run_times": {"relaxation_and_ground_state": ["The learned potential PET-OMat, first guess at the structure, which DFT may not use (13 atoms): 7 s on 4 vCPUs (Intel Xeon).", "r²SCAN+U single point, 7 runs (13 atoms, 48 k-points): from 14 s to 63 s (both of those: spin-polarised, light settings) on 4 vCPUs (Intel Xeon), summing to 3.4 min.", "r²SCAN+U single point, 14 runs (spin-polarised): from 6 s to 25 s (both of those: 26 atoms, 24 k-points, light settings) on 16 vCPUs, summing to 3.1 min.", "r²SCAN+U relaxation, 3 runs (spin-polarised, 5 steps): from 11 s (13 atoms, 48 k-points) to 28 s (26 atoms, 24 k-points) on 16 vCPUs (Intel Xeon), summing to 53 s.", "r²SCAN+U single point with band energies, 2 runs (13 atoms, 192 k-points, spin-polarised): 17 s (bands at 21 k-points) and 21 s (bands at 78 k-points) on 16 vCPUs (Intel Xeon).", "Together these used 88 vCPU-minutes."]}}